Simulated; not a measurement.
{"formula": "La2Ir3AgSn4", "space_group": "P-4m2", "property": "orbital make-up of the electronic states", "method": {"name": "r²SCAN, with Löwdin's projections of the states", "program": "our DFT code", "known_error": "In our tests on 61 crystals, our DFT code and VASP agreed within 0.05 eV on a centre and 1 point on a share nine times in ten, but another choice of orbitals often changes a share by 10 to 60% of itself, and typically moves a centre by 0.1 eV, or by 0.3 for an early metal's d and 0.7 for a metal's p."}, "notes": ["Our DFT code projects the states on free atoms' orbitals, made orthogonal by Löwdin's method, and our own script averages over energy, so counts and shares are approximate.", "A shell's centre is the mean energy of the middle 80% of its filled states, over all its element's atoms, and its marks are the means around their 10% and 90% points. Its count includes its share of the bonds, so a formally empty shell has one too.", "Energies are from the Fermi level, and states are counted down to −12 eV, or −17 for La 5d, Sn 5s and Sn 5p. A shell may have gaps between its marks, so its centre is a mean and needn't be a level. Weight in a distant band can pull a mark far out, and the centre too.", "Densities of states are of both spins, and are converged to about 5%, except beside narrow peaks and in dips. Those at the Fermi level are averaged over about 0.1 eV, so beside a steep edge they take in its tail.", "The rest of the states lies in shells that aren't named, such as most elements' outer s, or in no orbital, as between the atoms. Most metals' empty p shells aren't projected on, so their neighbours' counts and shares take in part of that weight.", "The d shell of La is wide enough to take in part of the neighbours' states, so its weight in the filled states and at the Fermi level can be too high.", "The f shell of La is empty in the free atom, so its count is mixed in from other states, and its weight in the filled states and at the Fermi level depends much on the projection.", "These states are calculated without spin–orbit coupling, which would split Ir 5d and Sn 5p."], "values": {"filled_shells": {"La 5d": {"electrons_per_atom": 2.1, "centre_eV": -2.32, "lower_mark_eV": -7.0, "upper_mark_eV": -0.3}, "La 4f": {"electrons_per_atom": 0.2, "centre_eV": -1.65, "lower_mark_eV": -4.6, "upper_mark_eV": -0.2}, "Ir 5d": {"electrons_per_atom": 8.2, "centre_eV": -2.42, "lower_mark_eV": -4.2, "upper_mark_eV": -0.9}, "Ag 4d": {"electrons_per_atom": 9.7, "centre_eV": -5.49, "lower_mark_eV": -6.1, "upper_mark_eV": -4.2}, "Sn 5s": {"electrons_per_atom": 1.4, "centre_eV": -7.93, "lower_mark_eV": -9.6, "upper_mark_eV": -3.2}, "Sn 5p": {"electrons_per_atom": 2.7, "centre_eV": -3.23, "lower_mark_eV": -6.2, "upper_mark_eV": -0.6}}, "states_at_the_fermi_level_per_eV_per_atom": 0.52, "mean_states_per_eV_per_atom_in_ranges_from_the_fermi_level": {"−1.5 to 0 eV": 0.64, "−0.3 to 0 eV": 0.61, "0 to 0.3 eV": 0.52, "0 to 1.5 eV": 0.43}, "shares_at_the_fermi_level_percent": {"Ir 5d": 32, "Sn 5p": 29, "La 5d": 26, "La 4f": 3, "Sn 5s": 2, "Ag 4d": 1, "the rest": 7}, "states_at_the_fermi_level_per_eV_per_atom_of_its_element": {"La 5d": 0.68, "La 4f": 0.074, "Ir 5d": 0.56, "Ag 4d": 0.077, "Sn 5s": 0.024, "Sn 5p": 0.38}}, "structure": {"cell": {"a": 4.561, "c": 10.844}, "sites": [["La", "2g", 0, 0.5, 0.2556], ["Ir", "1a", 0, 0, 0], ["Ir", "2g", 0, 0.5, 0.6278], ["Ag", "1b", 0.5, 0.5, 0], ["Sn", "1c", 0.5, 0.5, 0.5], ["Sn", "1d", 0, 0, 0.5], ["Sn", "2g", 0, 0.5, 0.866]], "relaxed_in": "r²SCAN", "starting_structure": "a calculated one from the Alexandria database"}, "ground_state": {"method": "r²SCAN", "program": "our DFT code", "energy_above_hull_meV_per_atom": 40, "magnetic_order": "none"}, "notes_on_the_results": {"notes": ["Within 1.5 eV of the Fermi level the density of states, per eV and atom and averaged over about 0.1 eV, is highest (0.80) at −0.30 eV. Within 1.5 eV of the Fermi level it is lowest (0.31) at +1.30 eV."]}, "run_times": {"this_property": ["Our DFT code, r²SCAN single point with density of states (10 atoms, 256 k-points, 1,350-point k-mesh for the density of states): 33 s on 16 vCPUs (AMD EPYC)."]}}